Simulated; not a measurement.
{"formula": "C", "crystal": "diamond", "space_group": "Fd-3m", "property": "how much a point defect lowers the lattice thermal conductivity", "of": {"defect": "Er on C's site", "site": "8a (0.125, 0.125, 0.125)", "charge": -1, "unpaired_electrons": 0, "guest's_distance_from_that_site_in_r²SCAN_Å": 0.0, "masses_amu": {"Er": 167.3, "C": 12.0}, "1e20_per_cm3_as_percent_of_the_atoms": 0.056}, "series": ["Defects on C's site in diamond, at a charge of −1, as scatterers of heat", "Er on C's site in diamond, at each charge, as a scatterer of heat", "Er on C's site in different crystals, at a charge of −1, as a scatterer of heat"], "method": {"programs": "VASP 6.6.1 for the forces, phono3py 4.13 for three-phonon scattering and the Boltzmann equation, FourPhonon 1.3 for four-phonon scattering, and our own scripts for the sum over the three lowest branches, isotope scattering (by Tamura's formula), relaxations, force constants and T-matrix", "steps": ["The defect's spin and starting structure were taken from a separate search of ours in VASP, among several structures. By that search's energies in r²SCAN, set against HSE06's band edges, this is its stable charge for Fermi levels from 2.48 to 5.3 eV above the valence-band top, in a gap of 5.3 eV.", "It was relaxed in r²SCAN in supercells of 64 and 216 sites, and from r²SCAN's structure in HSE06 and in PBEsol in 64, each at that method's own lattice constants, in a uniform background charge. Since one k-point can distort a defect in the small supercell, r²SCAN relaxed it there with 4 symmetric ones, and the force that one alone then leaves was taken out of the other two methods' relaxations. Its distances and stretching constants are given for the large supercell in r²SCAN, and for the small one in the other two.", "In each of those, force constants were calculated for the guest and its first neighbours, and for any far-moved or spin-bearing atoms and their neighbours, by moves of ±0.02 Å, with symmetry used for equivalent atoms. HSE06 and PBEsol take the change from the small supercell to the large one from r²SCAN. Further out, to about 7 Å, the change in the force constants comes from the defect's strain and the pure crystal's third-order constants.", "Each phonon's rate of scattering is the T-matrix's, which holds to all orders for one defect in an endless crystal (after Mingo and others, 2010). It's averaged over the defect's orientations, multiplied by the concentration, and added to the phonon's other rates. A rate that is given for a frequency is a weighted mean over the phonons within about 12% of it, each scaled to it as the fourth power (or within about 20% and as the square, for the pure crystal's). So near a sharp resonance it can be far from the rate at that very frequency. Mass and bonds interfere, so their separate parts don't add up to the whole. A resonance here is a frequency at which one scattering channel's phase shift rises through an odd multiple of π/2, where that channel scatters as strongly as it can. It may be sharp or very broad, and is counted only if the shift goes on by at least 0.1π before it falls back. The shifts are found with the crystal's spectrum smoothed over about 0.2% of its highest frequency, so a resonance that needs a sharper feature of that spectrum, such as a flat band's edge, isn't counted. In 200 tests on coarser grids of frequencies and wavevectors, 96% gave the same result within 3%. In the others the lowest resonance moved by up to 60%, or was found on only one grid.", "The pure crystal was relaxed in each method, at 0 K and with no thermal expansion. HSE06's was relaxed in r²SCAN with the hybrid's change in the forces and stress added, as found in a supercell of 64 atoms.", "Its harmonic force constants come from moving each atom by ±0.02 Å, in r²SCAN in a supercell of 216 atoms. HSE06's and PBEsol's are those, plus the method's own difference from r²SCAN in 64 atoms. Each supercell has one k-point, away from Γ, and a cutoff of 420 eV.", "Its third- and fourth-order constants were fitted to the forces in small, randomly shaken supercells, in r²SCAN and in PBEsol. HSE06 has no fit of its own. It takes r²SCAN's, with the third order multiplied by 1.06, the ratio of the two methods' cubic forces in one shaken supercell.", "The conductivity is the lattice's alone, with three-phonon, four-phonon and natural isotope scattering, and is a mean over directions unless one is named. Relaxation times were summed over a mesh of 29,791 wavevectors, except in the three lowest branches, which our own script summed over 6,000 distinct ones that crowd towards Γ. There the three- and four-phonon rates are interpolated, with the three-phonon ones near Γ calculated on meshes two and four times as fine. For longer waves than were calculated, both are taken to fall as the square of the frequency. What the full solution of the Boltzmann equation adds to the relaxation times' result was taken from a mesh of 9,261 wavevectors, and the tunnelling between branches was added."], "known_error": "This method missed our pass mark against measurements at 300 K. For 11 impurities that give few free carriers, r²SCAN's added thermal resistivity is typically off by a factor of 1.6, either way, where the mark was 1.5. The worst three are off by 2.5 to 3, and the conductivity itself typically by 22%. Of 21 pairs of their samples that differ clearly, 15 are in the right order. A twelfth impurity gave no result. It's much worse for dopants that give free carriers. For five in Si, 3C-SiC and GaN, the measured added resistivity is typically four times r²SCAN's, and can be far more, probably because the carriers' own scattering is left out. So these values aren't those of a crystal with that many free carriers. The change in the force constants is cut off beyond the nearest atoms, in every method alike. Against r²SCAN's own forces for a frozen sound wave, on ten dopants, that put the bonds' part of the scattering off by about 10% in the middle of the acoustic band, and by a typical factor of 1.5 (2.7 at worst) at the lowest frequencies tested, either way. Against published calculations of 12 defects, r²SCAN's added resistivity is within 40% for nine. For three shallow dopants it's about two to four times smaller than theirs, which we haven't explained."}, "results": {"r²SCAN": {"mean_conductivity_at_300_K_without_free_carriers_W_per_m_K": {"pure": 2250, "1e17 per cm³": 2220, "1e18 per cm³": 2070, "1e19 per cm³": 1340, "1e20 per cm³": 371, "1e21 per cm³": 71.7}, "defects_per_cm3_that_lower_it_by": {"a tenth": 1.3e+18, "half": 1.5e+19}, "with_1e20_defects_per_cm3": {"fall_at_300_K_percent": 84, "added_thermal_resistivity_at_300_K_m_K_per_kW": 2.3, "conductivity_at_300_K_with_part_of_the_scattering_W_per_m_K": {"the change of mass alone": 493, "the change of the bonds alone": 426}, "other_conductivities_W_per_m_K": {"at 200 K": {"pure": 4770, "with_defects": 395}, "at 400 K": {"pure": 1540, "with_defects": 371}, "at 600 K": {"pure": 964, "with_defects": 348}, "with boundaries that limit free paths to 20 nm, at 300 K": {"pure": 77.9, "with_defects": 58.9}, "with boundaries that limit free paths to 100 nm, at 300 K": {"pure": 314, "with_defects": 148}, "with boundaries that limit free paths to 1000 nm, at 300 K": {"pure": 1220, "with_defects": 263}}, "below_which_half_of_the_heat_is_carried_by_relaxation_times_at_300_K": {"frequency_THz": {"pure": 14}, "free_path_nm": {"pure": 500}}, "mean_scattering_rates_of_phonons_at_300_K_per_ns": {"4 THz": {"by_their_mass_alone": 19, "in_the_pure_crystal": 4.3}, "6 THz": {"by_their_mass_alone": 990, "in_the_pure_crystal": 8.7}, "8 THz": {"by_their_mass_alone": 320, "in_the_pure_crystal": 13}, "12 THz": {"by_their_mass_alone": 80, "in_the_pure_crystal": 19}, "16 THz": {"by_their_mass_alone": 55}, "24 THz": {"by_their_mass_alone": 76, "in_the_pure_crystal": 40}}}, "lowest_resonance": {"frequency_THz": 3.0}, "the_guest's_neighbours": [{"to": "4 C", "distance_Å": 1.98, "stretching_constant_eV_per_Å2": 32.7}], "C's_neighbours_in_the_pure_crystal": [{"to": "4 C", "distance_Å": 1.54, "stretching_constant_eV_per_Å2": 13.8}], "principal_stiffnesses_against_moving_that_atom_alone_eV_per_Å2": {"Er": [41.1, 41.1, 41.1], "C in the pure crystal": [46.2, 46.2, 46.2]}}, "HSE06": {"mean_conductivity_at_300_K_without_free_carriers_W_per_m_K": {"pure": 2510, "1e17 per cm³": 2480, "1e18 per cm³": 2300, "1e19 per cm³": 1480, "1e20 per cm³": 402, "1e21 per cm³": 76.2}, "defects_per_cm3_that_lower_it_by": {"a tenth": 1.3e+18, "half": 1.5e+19}, "with_1e20_defects_per_cm3": {"fall_at_300_K_percent": 84, "added_thermal_resistivity_at_300_K_m_K_per_kW": 2.1, "conductivity_at_300_K_with_part_of_the_scattering_W_per_m_K": {"the change of mass alone": 518, "the change of the bonds alone": 463}, "other_conductivities_W_per_m_K": {"at 200 K": {"pure": 5440, "with_defects": 423}, "at 400 K": {"pure": 1700, "with_defects": 405}, "at 600 K": {"pure": 1060, "with_defects": 384}, "with boundaries that limit free paths to 20 nm, at 300 K": {"pure": 79.3, "with_defects": 60.5}, "with boundaries that limit free paths to 100 nm, at 300 K": {"pure": 323, "with_defects": 154}, "with boundaries that limit free paths to 1000 nm, at 300 K": {"pure": 1300, "with_defects": 281}}, "below_which_half_of_the_heat_is_carried_by_relaxation_times_at_300_K": {"frequency_THz": {"pure": 14}, "free_path_nm": {"pure": 580}}, "mean_scattering_rates_of_phonons_at_300_K_per_ns": {"4 THz": {"by_their_mass_alone": 17, "in_the_pure_crystal": 3.3}, "6 THz": {"by_their_mass_alone": 840, "in_the_pure_crystal": 6.9}, "8 THz": {"by_their_mass_alone": 360, "in_the_pure_crystal": 11}, "12 THz": {"by_their_mass_alone": 83, "in_the_pure_crystal": 17}, "16 THz": {"by_their_mass_alone": 56, "in_the_pure_crystal": 19}, "24 THz": {"by_their_mass_alone": 75, "in_the_pure_crystal": 38}}}, "lowest_resonance": {"frequency_THz": 2.8}, "the_guest's_neighbours": [{"to": "4 C", "distance_Å": 1.96, "stretching_constant_eV_per_Å2": 35.3}], "C's_neighbours_in_the_pure_crystal": [{"to": "4 C", "distance_Å": 1.53, "stretching_constant_eV_per_Å2": 15.6}], "principal_stiffnesses_against_moving_that_atom_alone_eV_per_Å2": {"Er": [41.9, 41.9, 41.9], "C in the pure crystal": [48.9, 48.9, 48.9]}}, "PBEsol": {"mean_conductivity_at_300_K_without_free_carriers_W_per_m_K": {"pure": 2220, "1e17 per cm³": 2200, "1e18 per cm³": 2050, "1e19 per cm³": 1340, "1e20 per cm³": 377, "1e21 per cm³": 70.9}, "defects_per_cm3_that_lower_it_by": {"a tenth": 1.4e+18, "half": 1.6e+19}, "with_1e20_defects_per_cm3": {"fall_at_300_K_percent": 83, "added_thermal_resistivity_at_300_K_m_K_per_kW": 2.2, "conductivity_at_300_K_with_part_of_the_scattering_W_per_m_K": {"the change of mass alone": 492, "the change of the bonds alone": 423}, "other_conductivities_W_per_m_K": {"at 200 K": {"pure": 4770, "with_defects": 397}, "at 400 K": {"pure": 1510, "with_defects": 377}, "at 600 K": {"pure": 934, "with_defects": 351}, "with boundaries that limit free paths to 20 nm, at 300 K": {"pure": 79.5, "with_defects": 60.3}, "with boundaries that limit free paths to 100 nm, at 300 K": {"pure": 319, "with_defects": 152}, "with boundaries that limit free paths to 1000 nm, at 300 K": {"pure": 1210, "with_defects": 271}}, "below_which_half_of_the_heat_is_carried_by_relaxation_times_at_300_K": {"frequency_THz": {"pure": 14}, "free_path_nm": {"pure": 490}}, "mean_scattering_rates_of_phonons_at_300_K_per_ns": {"4 THz": {"in_the_pure_crystal": 4.1}, "6 THz": {"by_their_mass_alone": 1100, "in_the_pure_crystal": 8.2}, "8 THz": {"by_their_mass_alone": 270, "in_the_pure_crystal": 13}, "12 THz": {"by_their_mass_alone": 75, "in_the_pure_crystal": 19}, "16 THz": {"by_their_mass_alone": 55, "in_the_pure_crystal": 22}, "24 THz": {"by_their_mass_alone": 80, "in_the_pure_crystal": 42}}}, "lowest_resonance": {"frequency_THz": 2.7}, "the_guest's_neighbours": [{"to": "4 C", "distance_Å": 1.97, "stretching_constant_eV_per_Å2": 33.3}], "C's_neighbours_in_the_pure_crystal": [{"to": "4 C", "distance_Å": 1.54, "stretching_constant_eV_per_Å2": 14.2}], "principal_stiffnesses_against_moving_that_atom_alone_eV_per_Å2": {"Er": [39.4, 39.4, 39.4], "C in the pure crystal": [45.1, 45.1, 45.1]}}}, "structure": {"host": {"cell_in_Å": {"r²SCAN": {"a": 3.561}, "HSE06": {"a": 3.543}, "PBEsol": {"a": 3.555}}, "sites_in_r²SCAN": [["C", "8a", 0.125, 0.125, 0.125]], "origin_choice": 2, "starting_structure": "a measured one from the Crystallography Open Database"}, "the_guest's_place_in_r²SCAN_as_fractions_of_the_cell": [0.125, 0.125, 0.125], "nearby_atoms_in_r²SCAN_in_Å_from_the_guest_with_x_along_a_and_y_in_the_plane_of_a_and_b": [["Er", 0.0, 0.0, 0.0], ["C", 1.14, -1.14, 1.14], ["C", 1.14, 1.14, -1.14], ["C", -1.14, 1.14, 1.14], ["C", -1.14, -1.14, -1.14], ["C", -0.04, 1.83, 1.83], ["C", -0.04, -1.83, -1.83], ["C", -1.83, -1.83, -0.04], ["C", -1.83, 0.04, 1.83], ["C", 1.83, 1.83, -0.04], ["C", 1.83, 0.04, -1.83], ["C", 0.04, 1.83, -1.83], ["C", -1.83, -0.04, -1.83], ["C", -1.83, 1.83, 0.04], ["C", 0.04, -1.83, 1.83], ["C", 1.83, -1.83, 0.04], ["C", 1.83, -0.04, 1.83]]}, "notes": {"on all the methods": ["These values are for this defect alone, spread at random, with no clusters or precipitates. The higher concentrations may be far more than the crystal can dissolve.", "A charged defect comes with free carriers or with other defects that balance its charge, and their own scattering is left out, as is any heat that carriers conduct. For a shallow dopant, the free carriers can scatter more than the dopant does.", "The 4f electrons of Er are held in the core, as many as Er³⁺ has.", "Spin–orbit coupling is left out.", "In r²SCAN, the added resistivity at 1e20 per cm³ changes by 0.81% without the finest mesh of wavevectors, by relaxation times.", "In the small supercell, one k-point leaves a force of up to 0.81 eV/Å in r²SCAN on the structure that was relaxed with several. So the defect feels its periodic images strongly there, and the other methods' differences from r²SCAN are less sure.", "The pure crystal's own force constants and scattering rates were calculated once beforehand, in 65 core-hours, which the runs below leave out.", "VASP prints its BRMIX warning once in a charged cell's first, rough run, since that starts from neutral atoms' density. That one is harmless."], "on r²SCAN": ["Left free, it lost some of the symmetry of r²SCAN's structure in the small supercell, but gained only 3 meV by that. The single k-point lacks that symmetry too and is the likely cause, so it was relaxed again with the symmetry held, and that is the structure used."], "on PBEsol": ["Left free, it lost some of the symmetry of r²SCAN's structure in the small supercell, but gained only 1 meV by that. The single k-point lacks that symmetry too and is the likely cause, so it was relaxed again with the symmetry held, and that is the structure used."]}, "run_times": ["r²SCAN relaxation in VASP (64 atoms): 465 s on 32 vCPUs (AMD EPYC).", "r²SCAN relaxation in VASP, 4 runs (64 to 216 atoms): 27 to 2,506 s each on 16 vCPUs (AMD EPYC, Intel Xeon).", "r²SCAN force constants in VASP, 3 runs (64 to 216 atoms): 2,444 to 17,427 s each on 16 vCPUs (AMD EPYC, Intel Xeon).", "the change in the force constants, and the supercell's stability, 4 runs: 2 to 3 s each on 4 vCPUs (AMD EPYC, Intel Xeon).", "the T-matrix, and the Boltzmann equation in phono3py, 3 runs: 292 to 340 s each on 16 vCPUs (Intel Xeon).", "the scattering's phase shifts, for any resonances, 3 runs: 60 to 116 s each on 16 vCPUs (AMD EPYC).", "HSE06 relaxation in VASP (64 atoms): 1,339 s on 16 vCPUs (AMD EPYC).", "HSE06 force constants in VASP (64 atoms): 4,346 s on 16 vCPUs (AMD EPYC).", "PBEsol relaxation in VASP, 2 runs (64 atoms): 28 to 47 s each on 16 vCPUs (Intel Xeon).", "PBEsol force constants in VASP (64 atoms): 112 s on 16 vCPUs (AMD EPYC)."]}